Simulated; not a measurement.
{"formula": "ScTi2Ni4Ge4", "space_group": "Immm", "property": "electric field gradients and quadrupole couplings", "method": {"name": "r²SCAN", "program": "our DFT code", "known_error": "In our tests on 74 crystals, 83 quadrupole couplings of various elements lay typically 10% from the measured ones, and within 25% four times in five, though small ones can be far off."}, "notes": ["The gradients are for atoms at rest. Vzz is the tensor's principal value of largest size. A coupling is the size of eQVzz/h, for the isotope's tabulated quadrupole moment Q (Stone, IAEA, INDC(NDS)-0833, 2021). A site's number counts its element's sites in the structure's order.", "The gradient at Ni is less sure than the known error says. In our repeats of gradients over 0.3 × 10²¹ V/m² that passed our other checks, our DFT code's and VASP's sizes differed by over a quarter at 17 of 48 sites of Ni and 12 of 44 of Ir, against 4% of all others."], "caution": "Some of these results are doubtful; see the notes after them.", "structure": {"cell": {"a": 3.78, "b": 6.555, "c": 12.49}, "sites": [["Sc", "2a", 0, 0, 0], ["Ti", "4j", 0.5, 0, 0.3757], ["Ni", "8l", 0, 0.3006, 0.3222], ["Ge", "4h", 0, 0.1913, 0.5], ["Ge", "4i", 0, 0, 0.2198]], "relaxed_in": "r²SCAN", "starting_structure": "a calculated one from the Open Quantum Materials Database"}, "values": {"sites": {"Sc": {"Vzz_1e21_V_per_m2": -0.97, "asymmetry": 0.43, "Vzz_axis": "along c (towards a neighbouring Ge)", "isotope": "45Sc", "quadrupole_coupling_size_MHz": 5.17, "highest_NQR_line_MHz": 1.09}, "Ti": {"Vzz_1e21_V_per_m2": -2.67, "asymmetry": 0.66, "isotope": "49Ti", "quadrupole_coupling_size_MHz": 15.9, "highest_NQR_line_MHz": 3.26}, "Ni": {"Vzz_1e21_V_per_m2": 1.07, "asymmetry": 0.08, "isotope": "61Ni", "quadrupole_coupling_size_MHz": 4.19, "highest_NQR_line_MHz": 2.1}, "Ge1": {"Vzz_1e21_V_per_m2": 7.72, "asymmetry": 0.66, "isotope": "73Ge", "quadrupole_coupling_size_MHz": 36.6, "highest_NQR_line_MHz": 5.88}, "Ge2": {"Vzz_1e21_V_per_m2": -5.09, "asymmetry": 0.42, "isotope": "73Ge", "quadrupole_coupling_size_MHz": 24.1, "highest_NQR_line_MHz": 3.97}}}, "ground_state": {"method": "r²SCAN", "program": "our DFT code", "energy_above_hull_meV_per_atom": 29, "magnetic_order": "none"}, "notes_on_the_results": {"notes": ["At Ti, Ni, Ge1 and Ge2, a coarser mesh of k-points may change the gradient by up to a quarter, or by 0.04 × 10²¹ V/m² where it is small."]}, "run_times": {"this_property": ["Our DFT code, r²SCAN single point with electric field gradients (11 atoms, 1,280 k-points): 15 s on 16 vCPUs (AMD EPYC).", "Our DFT code, r²SCAN single point with electric field gradients (11 atoms, 648 k-points): 30 s on 4 vCPUs (AMD EPYC).", "Together these used 6.0 vCPU-minutes."]}}